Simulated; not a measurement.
{"formula": "Ba2OTe", "space_group": "Cmcm", "property": "band gap under pressure", "method": {"name": "r²SCAN+rVV10, from cells of slightly less and more volume with the shape and atoms relaxed, at 0 K", "program": "dft", "known_error": "In our tests of r²SCAN on nine mostly stiff crystals without moments, the gap's dE/d ln V was on average 1.0 eV from the measured one and its dE/dP 7 meV per GPa, though a soft crystal's error per GPa can be many times that."}, "notes": ["The slopes leave out spin–orbit coupling, which can change them.", "The remaining notes are on the crystal's structure and ground state.", "The gap in r²SCAN+rVV10 is typically 20 to 30% too narrow, by our tests."], "caution": "The crystal's structure or ground state is in some doubt; see the notes after the results.", "structure": {"cell": {"a": 4.503, "b": 15.529, "c": 7.578}, "sites": [["Ba", "4a", 0, 0, 0], ["Ba", "4c", 0, 0.3102, 0.25], ["O", "4c", 0, 0.8896, 0.25], ["Te", "4c", 0, 0.6281, 0.25]], "relaxed_in": "r²SCAN+rVV10", "starting_structure": "a calculated one from the Open Quantum Materials Database"}, "values": {"gap_slope_with_pressure_meV_per_GPa": 30.4, "gap_slope_with_log_volume_eV": -1.14, "least_direct_gap_slope_with_log_volume_eV": -1.14, "hydrostatic_bulk_modulus_GPa": 37.5}, "ground_state": {"method": "r²SCAN+rVV10", "program": "dft", "energy_above_hull_meV_per_atom": 92, "band_gap_eV": 1.97, "band_gap_with_spin_orbit_eV": 1.88, "magnetic_order": "none"}, "notes_on_the_results": {"notes": ["With 2% less and more volume (steps of 0.02 in ln V), and the shape and atoms relaxed, the pressure changes by +0.78 and −0.72 GPa, which is a bulk modulus of 37.5 GPa. Each 1% of volume changes a by 0.21%, b by 0.31% and c by 0.48%.", "The r²SCAN+rVV10 gap changes by +19 meV when squeezed and by −26 meV when stretched, so dE/d ln V is −1.14 eV and dE/dP is 30.4 meV per GPa.", "The gap stays direct, so the least direct gap has nearly the same slope.", "The remaining notes are on the crystal's structure and ground state.", "The crystal's relaxation began in space group Cmc2_1 with 8 atoms in the primitive cell, and ended within 0.03 Å of the higher symmetry of space group Cmcm.", "The crystal lies 92 meV per atom above another structure of this formula, a measured one (COD 1562112) in space group P4/nmm."]}, "run_times": {"this_property": ["r²SCAN+rVV10 relaxation in a fixed cell, 6 runs (8 atoms, 160 k-points): from 5 s (1 step) to 22 s (4 steps) on 16 vCPUs (Intel Xeon), summing to 89 s.", "r²SCAN+rVV10 single point with band energies, 3 runs (8 atoms, 45 k-points, bands at 26 k-points): 15 to 20 s each on 4 vCPUs (Intel Xeon), summing to 55 s.", "Together these used 27 vCPU-minutes."]}}